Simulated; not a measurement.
{"formula": "Cu3Ga3Te4Se2", "space_group": "C2", "property": "point defect", "of": {"defect": "Mg on Ga's site", "site": ["Ga", "4c", 0.0385, 0.498, 0.7887]}, "method": {"name": "HSE06 supercell at one k-point, with the atoms held where r²SCAN+rVV10 left them after a search in PBEsol, and corrected for its size", "program": "VASP 6.6.1, with our DFT code for the band gap and the permittivities, and pydefect 0.10.1 for the correction", "known_error": "Only two deep acceptors' levels were checked, which were 0.06 and 0.13 eV deeper than measured."}, "notes": ["Only the nearest neighbours are listed, so longer bonds may be left out.", "A shallow level's depth isn't the hybrid's own, since the model takes its mass and permittivity from the study in r²SCAN.", "The remaining notes are on the crystal's structure and ground state.", "r²SCAN+rVV10 puts Cu's and Ag's filled d levels too high, so such a compound's gap is typically 0.6 to 1.1 eV too narrow, and can close.", "With spin–orbit coupling a gap in r²SCAN+rVV10 is usually too narrow, so it needn't be nearer the real one than the gap without."], "caution": "Some of these results are doubtful; see the notes after them.", "values": {"host_band_gap_eV": 1.31, "stable_charges": [0, -1], "transition_levels": [{"charges": "0/-1", "above_valence_band_eV": 0.03, "below_conduction_band_eV": 1.28, "kind": "shallow acceptor"}]}, "structure": {"cell": {"a": 35.382, "b": 5.875, "c": 5.86, "beta": 99.27}, "sites": [["Cu", "4c", 0.0363, 0, 0.2854], ["Cu", "4c", 0.1253, 0.5145, 0.3844], ["Cu", "4c", 0.2057, 0.5201, 0.9399], ["Ga", "4c", 0.0385, 0.498, 0.7887], ["Ga", "4c", 0.1246, 0.9961, 0.865], ["Ga", "4c", 0.2066, 0.9907, 0.4686], ["Te", "4c", 0.0812, 0.2501, 0.5629], ["Te", "4c", 0.0811, 0.7529, 0.0913], ["Te", "4c", 0.1663, 0.2633, 0.1652], ["Te", "4c", 0.2499, 0.2538, 0.7637], ["Se", "2a", 0, 0.2501, 0], ["Se", "2b", 0, 0.7478, 0.5], ["Se", "4c", 0.1649, 0.7494, 0.6637]], "relaxed_in": "r²SCAN+rVV10", "starting_structure": "a calculated one from the Materials Project"}, "ground_state": {"method": "r²SCAN+rVV10", "program": "our DFT code", "energy_above_hull_meV_per_atom": 17, "magnetic_order": "none"}, "notes_on_the_results": {"notes": ["Charges from +1 to −1 were calculated, in a supercell of 96 atoms whose images lie 11.7 Å apart. There, at one mean-value k-point, away from Γ, VASP relaxed ten defect structures with PBEsol, and then, with r²SCAN+rVV10, the best at each charge that the defect held. A relaxation stops, often at its first step in the second functional, once it is predicted to gain under 4 meV more in the first or 8 meV in the second, and that gain is counted. One that runs out of steps may have up to 50 meV left. The size correction (after Kumagai and Oba) uses a static permittivity of 12.6 to 13.5 by axis. Of three sites it is on the one that is lowest at a charge of −1, by 0.12 and 0.13 eV in PBEsol. Its other charges were started only there, and on another site its levels may differ.", "VASP then ran HSE06 on two of the defect's structures and on the perfect cell, with the atoms held. Those are the states that were stable in r²SCAN or might become so, and the hybrid hasn't tested any other charge. The valence-band top is the perfect cell's highest level, moved by r²SCAN's step from its k-point to the true top, and the gap of 1.3 eV is HSE06's by our DFT code. These values leave out spin–orbit coupling, which narrows the ground state's gap by 0.13 eV.", "As the Fermi level rises through the gap, the defect's charge goes from 0 to −1. (0/−1) is shallow: no deeper state of its hole was found, and a hydrogen-like model with a calculated band mass of 0.36 free-electron masses binds it by roughly 0.029 eV. No positive state was found to be stable in the gap.", "Counting from the valence-band top, the study from r²SCAN+rVV10's energies, in the same gap, has (0/−1) shallow, about 0.029 eV from the valence-band top by a hydrogen-like model.", "At a charge of −1, it has 2 Se at 2.54 Å and 2 Te at 2.72 Å, where Ga had 2 Se at 2.47 Å and 2 Te at 2.61 Å.", "In HSE06 some of the charge is in a band at a charge of 0, so that state is left out.", "These further numbers aren't settled. A state at a charge of 0 isn't counted, since some of the charge is in a band. If it is counted, then by HSE06's own states, at 0 and −1, (0/−1) lies 0.00 eV above the valence-band top. The energy of so spread a hole depends on the cell. At its one k-point, the perfect crystal's highest filled level lies 0.16 eV below the valence-band top, and the hole gains up to 0.05 eV by exchange with itself.", "The remaining notes are on the crystal's structure and ground state.", "The ground state's band edges weren't searched for again with spin–orbit coupling, so its gap with that may be too wide."]}, "run_times": {"this_property": ["Our DFT code, r²SCAN single point (24 atoms, 20 k-points): 29 s on 4 vCPUs (AMD EPYC 9R45).", "Our DFT code, r²SCAN single point (24 atoms, 80 k-points): 26 s on 16 vCPUs (AMD EPYC).", "Our DFT code, r²SCAN single point with band energies, 3 runs (24 atoms): from 54 s (35 k-points, bands at 4 k-points) to 5.1 min (42 k-points, bands at 62 k-points) on 4 vCPUs (Intel Xeon), summing to 7.1 min.", "Our DFT code, HSE06 single point with band energies (24 atoms, 25 k-points, bands at 1 k-point): 7.7 min on 32 vCPUs (Intel Xeon).", "Our DFT code, r²SCAN DFPT Γ-point phonons, permittivity and Born charges with their ground state (24 atoms, 80 k-points, further k-points of its own for the field's response): 12 min on 16 vCPUs (AMD EPYC).", "pydefect, finite-size charge corrections, 10 runs: 2 to 4 s each on 4 vCPUs (Intel Xeon), summing to 28 s.", "Its runs, timed or not, include those on the perfect crystal, and the semilocal search for the defect's structures."]}}